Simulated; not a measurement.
{"formula": "MgHgSe2", "space_group": "P3m1", "property": "point defect", "of": {"defect": "Hg on Se's site", "site_is_one_of": [["Se", "1a", 0, 0, 0.6283], ["Se", "1b", "1/3", "2/3", 0.106]]}, "method": {"name": "DD-RSH-CAM supercell at one k-point, with the atoms held where r²SCAN+rVV10 left them after a search in PBEsol, and corrected for its size", "program": "VASP 6.6.1, with our DFT code for the band gap and the permittivities, and pydefect 0.10.1 for the correction"}, "notes": ["Charges from +2 to −4 were calculated, in a supercell of 48 atoms whose images lie 11.0 Å apart. There, at one mean-value k-point, away from Γ, VASP relaxed 19 defect structures with PBEsol, and then, with r²SCAN+rVV10, the best at each charge that the defect held. A relaxation stops, often at its first step in the second functional, once it is predicted to gain under 4 meV more in the first or 8 meV in the second, and that gain is counted. One that runs out of steps may have up to 50 meV left. The size correction (after Kumagai and Oba) uses a static permittivity of 10.8 to 13.1 by axis.", "Only the nearest neighbours are listed, so longer bonds may be left out.", "The remaining notes are on the crystal's structure and ground state.", "Without spin–orbit coupling, a narrow gap in r²SCAN+rVV10 of a compound of Sb, Te, Hg or Tl can be too wide as well as too narrow."], "caution": "Some of these results are doubtful; see the notes after them.", "values": {"host_band_gap_eV": 1.62, "stable_charges": [2, 0], "further_charges_may_be_stable": true, "transition_levels": [{"charges": "+2/0", "above_valence_band_eV": 1.45, "below_conduction_band_eV": 0.17}]}, "structure": {"cell": {"a": 4.279, "c": 6.94}, "sites": [["Mg", "1a", 0, 0, 0], ["Hg", "1b", "1/3", "2/3", 0.4892], ["Se", "1a", 0, 0, 0.6283], ["Se", "1b", "1/3", "2/3", 0.106]], "relaxed_in": "r²SCAN+rVV10", "starting_structure": "a calculated one from the Open Quantum Materials Database"}, "ground_state": {"method": "r²SCAN+rVV10", "program": "our DFT code", "energy_above_hull_meV_per_atom": 38, "magnetic_order": "none"}, "notes_on_the_results": {"notes": ["VASP then ran DD-RSH-CAM on three of the defect's structures and on the perfect cell, with the atoms held. Those are the states that were stable in r²SCAN or might become so, and the hybrid hasn't tested any other charge. The valence-band top is the perfect cell's highest level, moved by r²SCAN's step from its k-point to the true top, and the gap of 1.6 eV is DD-RSH-CAM's by our DFT code. These values leave out spin–orbit coupling, which narrows the ground state's gap by 0.09 eV. DD-RSH-CAM's share of exact exchange falls from 100% at short range to 14% at long range, which is the inverse of the crystal's electronic permittivity, and is half way between at 0.4 Å.", "As the Fermi level rises through the gap, the defect's charge seems to go from +2 to 0. (+2/0) lies 1.45 eV above the valence-band top and 0.17 eV below the conduction-band bottom. It takes more than one electron at once (negative U), and there the charge +1 lies 0.14 eV higher by a hydrogen-like estimate. No negative state was found to be stable in the gap.", "Counting from the valence-band top, the study from r²SCAN+rVV10's energies, in HSE06's gap of 1.1 eV, has (+2/0) at 0.81 eV. That puts (+2/0) 0.34 eV below HSE06's conduction-band bottom.", "At a charge of 0, it has 2 Mg at 2.76 to 2.83 Å, 2 Hg at 3.03 to 3.36 Å and 2 Se at 3.20 to 3.32 Å, where Se had 3 Mg at 2.58 Å and 1 Hg at 2.66 Å (of which 1 Mg is now 3.56 Å away), and lies 1.4 Å off the site, and one Hg atom has moved 1.7 Å off its site. At a charge of +2, it has 3 Mg at 2.92 to 2.99 Å, 3 Se at 3.30 to 3.38 Å and 1 Hg at 3.36 Å, where Se had 3 Mg at 2.58 Å and 1 Hg at 2.66 Å (of which 1 Hg is now 4.38 Å away), and lies 1.0 Å off the site.", "It didn't settle on every site, so a lower one may have been missed.", "The study in r²SCAN has these doubts, which the hybrid hasn't tested. A separate search, for the crystal's doping limits, found this defect lower, with a formation energy at the valence-band top of −0.52 eV at a charge of +2 and 3.08 eV at −1, though perhaps on another site. So a stable charge or a level may be missing or wrong here.", "Another form of this crystal is 3 meV per atom lower, so this one may be unstable to a distortion that this supercell can't hold."], "on_the_method": {"known_error": "This sort of defect wasn't checked systematically, but donors' levels deeper than 0.1 eV were 0.4 eV from measured ones on average, and anion vacancies' 0.2 eV."}}, "run_times": {"this_property": ["Our DFT code, r²SCAN DFPT permittivity and Born charges with their ground state (4 atoms, 450 k-points, further k-points of its own for the field's response): 24 s on 16 vCPUs (AMD EPYC).", "Our DFT code, RPA@r²SCAN dielectric matrix at one q-point with its ground state (4 atoms, 9 k-points, 988 empty bands, 150 eV screening cutoff): 17 s on 16 vCPUs (AMD EPYC).", "Our DFT code, DD-RSH-CAM single point (4 atoms, 196 k-points): 28 s on 16 vCPUs (AMD EPYC).", "Our DFT code, r²SCAN single point, 2 runs (4 atoms): 5 s (108 k-points) and 10 s (450 k-points) on 4 vCPUs (AMD EPYC).", "Our DFT code, r²SCAN single point with band energies, 2 runs (4 atoms, 243 k-points): 5 s (bands at 4 k-points) and 13 s (bands at 173 k-points) on 4 vCPUs (AMD EPYC).", "Our DFT code, HSE06 single point (4 atoms, 196 k-points): 22 s on 16 vCPUs (AMD EPYC).", "Our DFT code, r²SCAN single point with band energies (4 atoms, 240 k-points, bands at 4 k-points): 7 s on 4 vCPUs (AMD EPYC).", "Our DFT code, r²SCAN DFPT Γ-point phonons, permittivity and Born charges with their ground state (4 atoms, 450 k-points, further k-points of its own for the field's response): 26 s on 16 vCPUs (AMD EPYC).", "pydefect, finite-size charge corrections, 20 runs: 2 to 3 s each on 4 vCPUs, summing to 41 s.", "Its runs, timed or not, include those on the perfect crystal, and the semilocal search for the defect's structures."]}}